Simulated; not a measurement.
{"formula": "ScCu4Ag", "space_group": "F-43m", "property": "orbital make-up of the electronic states", "method": {"name": "r²SCAN, with Löwdin's projections of the states", "program": "our DFT code", "known_error": "In our tests on 61 crystals, our DFT code and VASP agreed within 0.05 eV on a centre and 1 point on a share nine times in ten, but another choice of orbitals often changes a share by 10 to 60% of itself, and typically moves a centre by 0.1 eV, or by 0.3 for an early metal's d and 0.7 for a metal's p."}, "notes": ["Our DFT code projects the states on free atoms' orbitals, made orthogonal by Löwdin's method, and our own script averages over energy, so counts and shares are approximate.", "A shell's centre is the mean energy of the middle 80% of its filled states, over all its element's atoms, and its marks are the means around their 10% and 90% points. Its count includes its share of the bonds, so a formally empty shell has one too.", "Energies are from the Fermi level, and states are counted down to −12 eV, or −17 for Sc 3d. A shell may have gaps between its marks, so its centre is a mean and needn't be a level. Weight in a distant band can pull a mark far out, and the centre too.", "Densities of states are of both spins, and are converged to about 5%, except beside narrow peaks and in dips. Those at the Fermi level are averaged over about 0.1 eV, so beside a steep edge they take in its tail.", "The d shell of Sc is wide enough to take in part of the neighbours' states, so its weight in the filled states and at the Fermi level can be too high."], "caution": "Some of these results are doubtful; see the notes after them.", "values": {"filled_shells": {"Sc 3d": {"electrons_per_atom": 2.0, "centre_eV": -2.27, "lower_mark_eV": -5.5, "upper_mark_eV": -0.2}, "Cu 3d": {"electrons_per_atom": 9.8, "centre_eV": -3.13, "lower_mark_eV": -4.5, "upper_mark_eV": -2.1}, "Ag 4d": {"electrons_per_atom": 9.8, "centre_eV": -5.15, "lower_mark_eV": -5.8, "upper_mark_eV": -3.3}}, "states_at_the_fermi_level_per_eV_per_atom": 0.59, "mean_states_per_eV_per_atom_in_ranges_from_the_fermi_level": {"−1.5 to 0 eV": 0.37, "−0.3 to 0 eV": 0.65, "0 to 0.3 eV": 0.43, "0 to 1.5 eV": 0.31}, "shares_at_the_fermi_level_percent": {"Sc 3d": 32, "Cu 3d": 21, "Ag 4d": 1, "the rest": 46}, "states_at_the_fermi_level_per_eV_per_atom_of_its_element": {"Sc 3d": 1.13, "Cu 3d": 0.18, "Ag 4d": 0.025}}, "structure": {"cell": {"a": 6.929}, "sites": [["Sc", "4a", 0, 0, 0], ["Cu", "16e", 0.6246, 0.6246, 0.6246], ["Ag", "4c", 0.25, 0.25, 0.25]], "relaxed_in": "r²SCAN", "starting_structure": "a calculated one from the Alexandria database"}, "ground_state": {"method": "r²SCAN", "program": "our DFT code", "energy_above_hull_meV_per_atom": 0, "magnetic_order": "none"}, "notes_on_the_results": {"notes": ["Within 1.5 eV of the Fermi level the density of states, per eV and atom and averaged over about 0.1 eV, is highest (0.66) at −0.20 eV. It stays above half of that from −0.53 to +0.62 eV. Within 1.5 eV of the Fermi level it is lowest (0.055) at +1.00 eV.", "The rest of the states lies in shells that aren't named, such as most elements' outer s, or in no orbital, as between the atoms. At the Fermi level it is so large that the named shells are a poor description. Most metals' empty p shells aren't projected on, so their neighbours' counts and shares take in part of that weight."]}, "run_times": {"this_property": ["Our DFT code, r²SCAN single point with density of states (6 atoms, 9×9×9 k-mesh, 16×16×16 k-mesh for the density of states): 32 s on 4 vCPUs (AMD EPYC)."]}}